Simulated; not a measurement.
{"formula": "Ca2ZnSbP", "space_group": "P2_1/m", "property": "electric field gradients and quadrupole couplings", "method": {"name": "r²SCAN+rVV10", "program": "dft", "known_error": "In our tests on 74 crystals, 83 quadrupole couplings of various elements lay typically 10% from the measured ones, and within 25% four times in five, though small ones can be far off."}, "notes": ["The gradients are for atoms at rest. Vzz is the tensor's principal value of largest size. A coupling is the size of eQVzz/h, for the isotope's tabulated quadrupole moment Q (Stone, IAEA, INDC(NDS)-0833, 2021). A site's number counts its element's sites in the structure's order.", "Spin–orbit coupling is left out, which can move the gradients at and beside Sb. In our tests it moved some heavy elements' by next to nothing, and Bi's in Bi₂Se₃ by over half.", "The remaining notes are on the crystal's structure and ground state.", "Without spin–orbit coupling, a narrow gap in r²SCAN+rVV10 of a compound of Sb, Te, Hg or Tl can be too wide as well as too narrow."], "structure": {"cell": {"a": 7.346, "b": 4.26, "c": 8.745, "beta": 106.33}, "sites": [["Ca", "2e", 0.1788, 0.25, 0.3925], ["Ca", "2e", 0.2184, 0.25, 0.9718], ["Zn", "2e", 0.5114, 0.25, 0.734], ["Sb", "2e", 0.7028, 0.25, 0.3032], ["P", "2e", 0.8297, 0.25, 0.8224]], "relaxed_in": "r²SCAN+rVV10", "starting_structure": "a calculated one from the Alexandria database"}, "values": {"sites": {"Ca1": {"Vzz_1e21_V_per_m2": 3.43, "asymmetry": 0.22, "isotope": "43Ca", "quadrupole_coupling_size_MHz": 3.39, "highest_NQR_line_MHz": 0.722}, "Ca2": {"Vzz_1e21_V_per_m2": 1.58, "asymmetry": 0.38, "isotope": "43Ca", "quadrupole_coupling_size_MHz": 1.56, "highest_NQR_line_MHz": 0.329}, "Zn": {"Vzz_1e21_V_per_m2": 12.0, "asymmetry": 0.52, "isotope": "67Zn", "quadrupole_coupling_size_MHz": 35.5, "highest_NQR_line_MHz": 10.1}, "Sb": {"Vzz_1e21_V_per_m2": -4.07, "asymmetry": 0.8, "Vzz_axis": "at 89° to its shortest bond (to Zn)", "isotope": "121Sb", "quadrupole_coupling_size_MHz": 53.5, "highest_NQR_line_MHz": 14.6}, "P": {"Vzz_1e21_V_per_m2": 3.53, "asymmetry": 0.7}}}, "ground_state": {"method": "r²SCAN+rVV10", "program": "dft", "energy_above_hull_meV_per_atom": 44, "magnetic_order": "none"}, "notes_on_the_results": {"notes": ["By Löwdin's projections, Sb's p orbital along the axis of Vzz holds 1.51 electrons, and the two across it 1.44 each on average. These counts move charge from anions to cations, so they compare only between sites with like neighbours, and to about 0.03 electron. In our tests an imbalance of under 0.2 electron followed the gradient poorly."]}, "run_times": {"this_property": ["r²SCAN+rVV10 single point with electric field gradients (10 atoms, 150 k-points): 8 s on 16 vCPUs (AMD EPYC).", "r²SCAN+rVV10 single point (10 atoms, 150 k-points): 10 s on 16 vCPUs (AMD EPYC).", "Together these used 4.8 vCPU-minutes."]}}